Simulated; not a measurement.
{"material": "amorphous B₃₅Si₃₃Al₃₂ oxynitride with 38% N", "nominal_atomic_percent": {"Al": 13.34, "B": 14.59, "N": 22.16, "O": 36.16, "Si": 13.75}, "how_its_cells_were_made": "The learned potential PET-MAD-S 1.6 cooled 6 melts of about 102 atoms (starting temperature 3600 to 4400 K) at 100 to 120 K/ps, with its pressure corrected to DFT's, to 45% of their starting temperature, and then to 300 K in a few ps. VASP, in r²SCAN+rVV10 without spin, then relaxed each glass's atoms and volume at 0 K. Springs kept the hot anions from pairing. So fast a quench leaves more disorder than a real glass has, and the composition may really crystallise or unmix.", "caution": "Some of these results are doubtful; see the notes after them.", "cells": 6, "density": {"method": "The volume that VASP's r²SCAN+rVV10 gave after the learned potential's quench.", "known_error": "It was 4% from the measured density (root mean square) in 45 oxide glasses and dense films.", "g_per_cm3": 2.57}, "thermal_conductivity": {"method": "Calculated by the harmonic theory of Allen and Feldman, in r²SCAN+rVV10 without spin, by our plane-wave PAW DFT code. That relaxed each cell's atoms again at its volume, to 0.003 eV/Å, and found its force constants by perturbation theory, at 500 eV and Γ. They were interpolated to 4×4×4 wavevectors, with the long-ranged forces of the Born charges. A mode's diffusivity sums its couplings to the others by the heat flux, and we gave that sum's delta function a Gaussian's standard deviation of 1.7 to 1.8 meV, which is four spacings of the lower half of the modes. The modes have Bose–Einstein statistics, and the structure is frozen at every temperature. Anharmonicity, the long free paths of sound waves, any electrons' heat and a film's interfaces are left out.", "known_error": "It usually reads low, and it failed its check on films. For about 55 bulk oxide glasses at room temperature, it gave a median 0.8 of the measured value, and 0.65 to 1.1 for eight in ten. About a quarter of those were measured as diffusivities, which we multiplied by our own heat capacities. For 19 oxide and nitride films the median was 0.8 too, but that range was 0.5 to 1.6, and it predicted the changes between one laboratory's films no better than assuming none. In–Zn and In–Ga–Zn oxides read 0.45 to 0.75, and no oxide of Hf or Zr could be checked. Other temperatures are nearly unchecked, and the cold values can be much lower still, as Si₃N₄'s was at 100 K.", "numerical_tests": "In tests on three to fourteen oxide cells each, other k-points, a higher cutoff or HSE06 moved the value at 300 K by under 2%. Twice the atoms moved Al₂O₃'s by 2%, and SiO₂'s by −1 ± 8%. VASP's force constants, with our own sum, agreed within 3% in two cells.", "at_300_k_w_per_m_k": 1.01, "its_standard_error_over_the_cells": 0.01, "by_cell_at_300_k_w_per_m_k": {"1": 1.04, "2": 1.02, "3": 0.98, "4": 0.966, "5": 1.01, "6": 1.06}, "thermal_diffusivity_at_300_k_mm2_per_s": 0.504, "by_temperature_w_per_m_k": {"100 K": 0.429, "150 K": 0.645, "200 K": 0.805, "250 K": 0.923, "300 K": 1.01, "400 K": 1.13, "500 K": 1.21, "600 K": 1.26}}, "minimum_thermal_conductivity": {"method": "Cahill and Pohl's formula, for comparison, with the speeds of sound from Voigt's averages of VASP's r²SCAN+rVV10 elastic constants. For those a learned potential proposed how the ions follow a strain.", "known_error": "For about 75 oxides and nitrides, the value at 300 K was a median 1.0 times the measured one, and 0.7 to 1.6 for eight in ten. Such cells' Young's moduli average about a fifth under the measured ones, so the speeds are probably a tenth low.", "longitudinal_and_transverse_speeds_km_per_s": [7.51, 4.21], "at_300_k_w_per_m_k": 1.3, "at_high_temperature_w_per_m_k": 1.7}, "thermodynamics": {"method": "Our harmonic sums over the same r²SCAN+rVV10 modes of our DFT code, at constant volume.", "known_error": "They weren't checked against measurements. They leave out anharmonicity, expansion, the glass transition and the configurational entropy.", "heat_capacity_j_per_g_k": {"100 K": 0.232, "150 K": 0.396, "200 K": 0.544, "250 K": 0.672, "300 K": 0.781, "400 K": 0.947, "500 K": 1.06, "600 K": 1.14}, "vibrational_entropy_at_300_k_j_per_k_and_mole_of_atoms": 11.8, "zero_point_energy_mev_per_atom": 112.0}, "vibrations": {"method": "Our sums over the same harmonic r²SCAN+rVV10 modes and Allen–Feldman diffusivities of our DFT code, with the cells pooled. A participation ratio is 1 where all atoms share a mode's energy equally.", "known_error": "They weren't checked against measurements. In four cells of various glasses, VASP's wavenumbers agreed within about 5 cm⁻¹ (root mean square). So small a cell describes the lowest band poorly, and overstates a localised mode's participation ratio.", "columns": ["per cent of the modes", "their mean diffusivity in mm²/s", "per cent of the conductivity at 300 K", "their mean participation ratio at Γ", "per cent of the infrared intensity at Γ, by the Born charges of every cell"], "by_wavenumber_per_cm": {"0 to 100": [3.0, 1.11, 11.5, 0.33, 0.1], "100 to 200": [9.8, 0.723, 23.9, 0.43, 0.6], "200 to 300": [11.6, 0.616, 22.5, 0.44, 1.6], "300 to 400": [11.6, 0.513, 16.9, 0.43, 3.8], "400 to 500": [10.4, 0.424, 10.8, 0.43, 6.0], "500 to 600": [8.5, 0.312, 5.5, 0.38, 6.1], "600 to 700": [9.2, 0.256, 3.9, 0.32, 8.1], "700 to 800": [8.1, 0.215, 2.4, 0.29, 8.3], "800 to 900": [6.0, 0.172, 1.1, 0.21, 9.9], "900 to 1000": [5.3, 0.151, 0.6, 0.16, 10.6], "1000 to 1100": [5.3, 0.18, 0.6, 0.14, 11.3], "1100 to 1200": [3.8, 0.158, 0.3, 0.11, 8.7], "1200 to 1300": [2.7, 0.153, 0.1, 0.09, 8.0], "1300 to 1400": [2.2, 0.187, 0.1, 0.07, 7.5], "1400 to 1500": [1.6, 0.135, 0.0, 0.06, 5.6], "1500 to 1600": [0.6, 0.065, 0.0, 0.04, 1.7], "1800 to 1900": [0.2, 0.027, 0.0, 0.02, 1.4], "1900 to 2000": [0.1, 0.031, 0.0, 0.02, 0.6]}}, "dielectric_response": {"method": "Perturbation theory in r²SCAN+rVV10 by our DFT code, on a shifted 2×2×2 mesh, with the ions' part from the harmonic modes at Γ. One soft mode can dominate that part in a cell, so these are medians over every cell.", "known_error": "These weren't themselves checked against measurements. In 356 oxide cells both constants were a median 2% above those of a method in VASP, whose static constant erred by about 25% against measured oxides. That one was 1.6 to 1.8 times too high for five of nine films with much La or Zr, and only 0.4 to 0.6 of the four highest measured constants, those of Nb₂O₅, SrTa₂O₆, LaLuO₃ and a bismuth borate.", "electronic_dielectric_constant": 2.9, "static_dielectric_constant": 6.05, "mean_born_charges_e": {"Al": 2.76, "B": 2.03, "N": -2.05, "O": -1.79, "Si": 3.2}}, "notes_on_the_results": {"caution": ["In these cells, as last relaxed in r²SCAN+rVV10 by our DFT code, boron has only two neighbours within 2 Å at 7 of 90 sites. The learned potential's fast quench often leaves such atoms, which a real glass needn't have. In r²SCAN+rVV10, cells with them typically have a harmonic mode at 1,800 to 2,100 cm⁻¹, which cells without them lack."]}, "run_times": ["r²SCAN+rVV10 relaxation, perturbation theory with a field and Allen–Feldman sums in our DFT code, 6 runs (101 to 103 atoms): 321 to 363 s each on 16 vCPUs (AMD EPYC)."]}